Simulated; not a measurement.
{"formula": "Nb3CoAl2C", "space_group": "Fd-3m", "property": "electric field gradients and quadrupole couplings", "method": {"name": "r²SCAN", "program": "dft", "known_error": "In our tests on 74 crystals, none a known magnet or with a U, 83 quadrupole couplings lay typically 10% from the measured ones, but small ones can be far off, and in four salts with nearly degenerate d orbitals Fe's Mössbauer splittings were mostly 1.6 to 3 times too large."}, "notes": ["The gradients are for atoms at rest. Vzz is the tensor's principal value of largest size. A coupling is the size of eQVzz/h, for the isotope's tabulated quadrupole moment Q (Stone, IAEA, INDC(NDS)-0833, 2021).", "The gradients are those of the magnetic state, whose order, uneven filling of the orbitals or slight distortion can give a site a gradient or an asymmetry that the structure's symmetry forbids. Where it makes a site's atoms differ, the largest is given. An NQR line leaves out the hyperfine field of that order, which would split it."], "caution": "Some of these results are doubtful; see the notes after them.", "values": {"sites": {"Nb": {"Vzz_1e21_V_per_m2": -10.1, "asymmetry": 0.22, "isotope": "93Nb", "quadrupole_coupling_size_MHz": 78.2, "highest_NQR_line_MHz": 13.0}, "Co": {"Vzz_1e21_V_per_m2": -4.68, "asymmetry": 0.0, "isotope": "59Co", "quadrupole_coupling_size_MHz": 47.5, "highest_NQR_line_MHz": 10.2}, "Al": {"Vzz_1e21_V_per_m2": 0.47, "asymmetry": 0.0, "Vzz_axis": "along ⟨111⟩", "isotope": "27Al", "quadrupole_coupling_size_MHz": 1.65, "highest_NQR_line_MHz": 0.496}, "C": {"Vzz_1e21_V_per_m2": -0.42, "asymmetry": 0.0}}}, "structure": {"origin_choice": 2, "cell": {"a": 11.595}, "sites": [["Nb", "48f", 0.4354, 0.125, 0.125], ["Co", "16c", 0, 0, 0], ["Al", "32e", 0.2065, 0.2065, 0.2065], ["C", "16d", 0.5, 0.5, 0.5]], "relaxed_in": "r²SCAN", "starting_structure": "a guess, made by putting other elements into another crystal's structure, and relaxing or resizing it with learned potentials"}, "ground_state": {"method": "r²SCAN", "program": "dft", "energy_above_hull_meV_per_atom": 0, "magnetic_order": "ferromagnetic", "kind_of_order_is_decided_in_this_method": false}, "notes_on_the_results": {"notes": ["Among the atoms of Al, Vzz lies along 4 different directions.", "By Löwdin's projections, Al's p orbital along the axis of Vzz holds 0.79 electrons, and the two across it 0.86 each on average. These counts move charge from anions to cations, so they compare only between sites with like neighbours, and to about 0.03 electron. In our tests an imbalance of under 0.2 electron followed the gradient poorly.", "At Nb, Co and C, a coarser mesh of k-points may change the gradient by up to a quarter, or by 0.04 × 10²¹ V/m² where it is small.", "The remaining notes are on the crystal's structure and ground state.", "The magnetic order is undecided, since the lowest states are too close to rank with confidence. DFT often gives a metal weak moments that the real one lacks, so this one's may not be real."]}, "run_times": {"this_property": ["r²SCAN single point with electric field gradients, 2 runs (28 atoms, spin-polarised): 26 s (5×5×5 k-mesh) and 63 s (7×7×7 k-mesh) on 16 vCPUs (Intel Xeon).", "r²SCAN single point (28 atoms, 6×6×6 k-mesh, spin-polarised): 67 s on 16 vCPUs (Intel Xeon).", "Together these used 42 vCPU-minutes."]}}